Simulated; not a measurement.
{"formula": "C7H6N2", "space_group": "P2_1", "property": "relaxed structure and formation energy", "method": {"name": "r²SCAN+rVV10", "program": "dft", "known_error": "On molecular and organic crystals with hydrogen in our tests, none with a Hubbard U, it put 14 formation energies 0.1 eV per atom below their measured enthalpies, and made volumes 5% too small, on average. Its competing phases and elements may have used any of our builds. Put on one zero, their energies agreed within 0.13 meV per atom in nine of ten, but about one magnetic run in fifty ended in another state."}, "notes": ["The hull is built from a list of measured and predicted phases of these elements, in the same method. Most of those were relaxed by a learned potential and then loosely by DFT, which in a few left the potential's cell as it was.", "The formation energy leaves out zero-point energy, which matters with so much hydrogen, and in our tests those of compounds rich in N–H bonds lay 0.06 to 0.19 eV per atom below their measured enthalpies.", "The cohesive energy is relative to free atoms, and not to free molecules.", "An organic compound can lie far above the hull and still keep, since its bonds change only over high barriers.", "A label such as C1 counts that element's sites, in the structure's order.", "The formation energy is relative to graphite, H₂ molecules and N₂ molecules.", "Our list of phases has no other structure of this formula, so none was compared.", "In a crystal of molecules, the gap in r²SCAN+rVV10 was typically 35 to 45% narrower than by G₀W₀ in our tests."], "structure": {"cell": {"a": 7.303, "b": 5.675, "c": 7.521, "beta": 118.13}, "sites": [["C", "2a", 0.0145, 0, 0.2632], ["C", "2a", 0.0512, 0.781, 0.1966], ["C", "2a", 0.1289, 0.0737, 0.4605], ["C", "2a", 0.2047, 0.6305, 0.3266], ["C", "2a", 0.279, 0.9175, 0.5934], ["C", "2a", 0.32, 0.6981, 0.5295], ["C", "2a", 0.4729, 0.5929, 0.7093], ["H", "2a", 0.0458, 0.23, 0.9589], ["H", "2a", 0.1088, 0.6121, 0.8433], ["H", "2a", 0.1004, 0.2412, 0.5116], ["H", "2a", 0.2329, 0.4626, 0.2751], ["H", "2a", 0.4131, 0.0579, 0.8964], ["H", "2a", 0.451, 0.9241, 0.2696], ["N", "2a", 0.4025, 0.9286, 0.7961], ["N", "2a", 0.4809, 0.2317, 0.1335]], "relaxed_in": "r²SCAN+rVV10", "before_relaxation": {"source": "a measured one from the Crystallography Open Database", "space_group": "P2_1", "cell": {"a": 7.428, "b": 5.748, "c": 7.63, "beta": 118.46}, "sites": [["C", "2a", 0.02, 0, 0.2698], ["C", "2a", 0.0559, 0.7845, 0.201], ["C", "2a", 0.1303, 0.0678, 0.463], ["C", "2a", 0.206, 0.6366, 0.3274], ["C", "2a", 0.2797, 0.9141, 0.5954], ["C", "2a", 0.3209, 0.7014, 0.5315], ["C", "2a", 0.472, 0.5955, 0.7068], ["H", "2a", 0.028, 0.2438, 0.938], ["H", "2a", 0.076, 0.5958, 0.832], ["H", "2a", 0.102, 0.2138, 0.507], ["H", "2a", 0.208, 0.4968, 0.261], ["H", "2a", 0.403, 0.0258, 0.884], ["H", "2a", 0.451, 0.9558, 0.272], ["N", "2a", 0.4015, 0.9233, 0.7954], ["N", "2a", 0.4813, 0.2268, 0.135]]}}, "values": {"formation_energy_eV_per_atom": 0.021, "energy_above_hull_meV_per_atom": 216, "cohesive_energy_eV_per_atom": 5.15, "band_gap_eV": 3.48, "gap_is_direct": false, "least_direct_gap_eV": 3.64, "density_g_per_cm3": 1.43, "volume_Å3_per_atom": 9.16, "magnetic_order": "none", "dimensions_of_bonding": 0, "is_polar": true, "nearest_neighbours_Å": {"H–N": 1.03, "C–H": 1.08, "C–N": 1.33, "C–C": 1.38}, "neighbours": {"C1, C2, C3 and C4": "1 H at 1.08 to 1.09 Å and 2 C at 1.38 to 1.41 Å (C–C–C 117 to 122°)", "C5": "1 N at 1.36 Å and 2 C at 1.40 and 1.42 Å", "C6": "3 C (1 at 1.40 and 2 at 1.42 Å)", "C7": "1 H at 1.08 Å, 1 N at 1.33 Å and 1 C at 1.42 Å (N–C–C 111°)", "H1, H2, H3, H4 and H6": "1 C at 1.08 to 1.09 Å", "H5": "1 N at 1.03 Å, facing 1 N at 1.89 Å (N–H···N 164°)", "N1": "1 H at 1.03 Å, 1 N at 1.35 Å and 1 C at 1.36 Å (N–N–C 111°)", "N2": "1 C at 1.33 Å and 1 N at 1.35 Å (C–N–N 107°)"}, "lowest_mixture_of_other_formulas": [{"formula": "NH3", "space_group": "P2_13", "share_of_atoms": 0.533, "formation_energy_eV_per_atom": -0.365, "structure_is_from": "the Materials Project"}, {"formula": "C", "share_of_atoms": 0.467}], "energy_above_that_mixture_meV_per_atom": 216}, "measured": ["Measured at 110 K: a = 7.428 Å, b = 5.748 Å, c = 7.630 Å and β = 118.46° (New Journal of Chemistry, 2012; COD 7052848). The relaxed volume is 4.0% smaller. In the measured cell, the relaxed fractional coordinates put every atom but H within 0.05 Å of its measured place, and every H within 0.26 Å. A measured place of H is often rough, above all where it was found with X-rays, which hardly see H and put it too near the atom that it is bonded to.", "Measured: volume 9.55 Å³/atom (110 K, diffraction)."], "notes_on_the_results": {"notes": ["DFT reaches this structure both by itself and after a learned potential has taken the relaxation's first steps. No distortion of lower symmetry was looked for, except any that an order of spins or orbitals brings, so the crystal may be unstable against one.", "The strongest bonds, judged by their lengths, form separate C₇H₆N₂ groups, and the shortest contact between those is H–N at 1.89 Å. Between atoms other than H it is N–N at 2.89 Å.", "No moments survive from a start with parallel spins.", "The band gap is indirect, from a point near k = (0.01, 0.36, 0.45) to the zone-boundary point k = (0.5, 0, −0.5). The least direct gap lies at a point near k = (0.5, 0.31, −0.5). Here k is in the reciprocal axes of the conventional cell."]}, "run_times": {"relaxation_and_ground_state": ["The learned potential PET-MAD, first guess at the structure, which DFT may not use (30 atoms): 24 s on 4 vCPUs (AMD EPYC).", "r²SCAN+rVV10 single point, 2 runs (30 atoms, 36 k-points, spin-polarised): 7 s each on 16 vCPUs (AMD EPYC).", "r²SCAN+rVV10 relaxation, 5 runs (30 atoms): from 5 s (36 k-points, 2 steps) to 16 s (36 k-points, 13 steps) on 16 vCPUs (AMD EPYC), summing to 53 s.", "r²SCAN+rVV10 single point with band energies, 3 runs (30 atoms, 36 k-points): from 4 s (bands at 15 k-points) to 12 s (bands at 89 k-points) on 16 vCPUs (AMD EPYC), summing to 23 s.", "Together these used 26 vCPU-minutes."]}}